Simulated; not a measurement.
{"material": "amorphous Sb₂₃Se₃₉Te₃₈", "nominal_atomic_percent": {"Sb": 23.0, "Se": 39.0, "Te": 38.0}, "how_its_cells_were_made": "A learned potential (a NEP) cooled 6 melts of about 100 atoms (starting temperature 1200 K) at 0.7 K/ps, under 0.3 GPa, and another, PET-MAD, annealed them. VASP, in r²SCAN+rVV10 without spin, then relaxed each glass's atoms and volume at 0 K. The melts were cooled under a load, which was chosen to bring six trial glasses near their measured densities. So fast a quench leaves more disorder than a real glass has, and the composition may really crystallise or unmix.", "cell": "Number 6 of 6. One cell's values scatter about the glass's.", "atoms_in_the_cell": {"Sb": 24, "Se": 40, "Te": 39}, "structure": {"method": "A learned potential's quench, last relaxed in r²SCAN+rVV10 by our DFT code.", "cubic_cell_side_angstrom": 15.026, "positions_angstrom": {"Sb": [[7.64, 0.75, 12.28], [14.45, 1.06, 4.89], [0.3, 3.14, 1.61], [0.29, 1.32, 13.2], [11.01, 13.07, 3.6], [6.92, 8.76, 10.59], [1.29, 11.13, 5.1], [6.86, 10.8, 4.11], [11.93, 14.52, 7.34], [11.41, 9.91, 12.94], [12.38, 4.13, 14.78], [14.99, 1.76, 8.49], [8.81, 12.46, 7.06], [2.95, 11.34, 8.73], [10.77, 7.97, 9.12], [14.8, 9.22, 11.27], [5.73, 12.58, 11.48], [12.2, 14.93, 11.17], [10.14, 13.76, 14.53], [6.91, 14.16, 2.64], [7.88, 7.63, 6.62], [9.3, 6.18, 0.63], [5.45, 9.02, 0.2], [4.51, 1.9, 10.05]], "Se": [[12.11, 6.76, 14.41], [1.47, 1.02, 6.48], [9.18, 10.56, 5.24], [11.21, 12.14, 8.12], [1.96, 8.58, 5.03], [10.41, 6.83, 2.95], [10.66, 0.86, 9.29], [14.59, 6.6, 11.49], [12.28, 9.83, 10.44], [7.41, 8.58, 1.67], [13.52, 2.17, 11.49], [5.58, 11.27, 9.22], [13.52, 13.65, 5.34], [2.69, 0.4, 2.77], [13.83, 1.36, 0.35], [10.55, 12.25, 12.33], [2.9, 8.76, 8.88], [1.94, 2.02, 10.44], [11.6, 9.08, 6.92], [3.77, 11.4, 2.49], [13.94, 10.05, 13.61], [7.94, 13.73, 10.66], [2.05, 6.1, 2.25], [9.7, 14.66, 5.88], [14.93, 10.83, 7.31], [14.23, 14.3, 8.97], [7.51, 5.52, 4.96], [6.45, 13.28, 5.07], [5.61, 2.04, 4.5], [8.75, 12.45, 2.07], [10.56, 0.9, 13.08], [12.63, 12.1, 1.64], [4.89, 0.63, 12.28], [13.21, 4.45, 2.26], [9.9, 3.67, 0.42], [8.82, 9.86, 9.19], [7.54, 14.25, 14.37], [12.72, 2.05, 6.53], [3.46, 12.0, 6.29], [4.51, 14.9, 8.44]], "Te": [[8.62, 7.17, 12.31], [6.99, 0.39, 8.11], [14.07, 8.81, 3.63], [0.34, 4.86, 5.06], [7.05, 10.48, 13.09], [2.96, 8.79, 2.56], [6.37, 2.78, 0.93], [5.59, 9.15, 6.14], [0.95, 5.07, 7.69], [12.53, 5.32, 8.59], [2.15, 8.77, 13.36], [4.29, 5.94, 5.2], [1.01, 12.75, 11.11], [0.61, 13.9, 2.58], [5.21, 6.28, 14.27], [6.75, 2.75, 6.67], [1.96, 12.22, 0.89], [11.89, 9.69, 2.08], [8.53, 1.46, 3.1], [4.02, 7.3, 11.78], [0.35, 6.92, 0.63], [9.96, 4.89, 4.52], [14.62, 13.6, 13.35], [6.6, 6.22, 8.74], [11.06, 0.62, 2.36], [3.78, 3.25, 0.01], [13.13, 7.19, 5.89], [9.51, 3.42, 10.62], [2.86, 4.88, 10.94], [3.35, 0.51, 0.27], [6.69, 5.44, 1.73], [0.48, 8.33, 7.72], [3.86, 5.18, 7.97], [12.12, 6.1, 11.82], [7.43, 4.74, 11.96], [3.41, 3.49, 4.37], [9.91, 4.57, 8.1], [3.0, 11.37, 12.58], [0.63, 4.59, 14.13]]}}, "density": {"method": "The volume that VASP's r²SCAN+rVV10 gave after the learned potential's quench.", "known_error": "It was about 4% under the measured density in 32 chalcogenide glasses and films.", "g_per_cm3": 5.41}, "thermal_conductivity": {"method": "Calculated by the harmonic theory of Allen and Feldman, in r²SCAN+rVV10 without spin, by our plane-wave PAW DFT code. That relaxed the cell's atoms again at its volume, to 0.003 eV/Å, and found its force constants by perturbation theory, at 300 eV and Γ. They were interpolated to 4×4×4 wavevectors. The long-ranged forces of the Born charges are left out in this cell, where the filled and empty levels at that k-point, which may be a defect's, lie within 0.5 eV, and the levels there are smeared by 0.05 eV. A mode's diffusivity sums its couplings to the others by the heat flux, and we gave that sum's delta function a Gaussian's standard deviation of 0.28 meV, which is four spacings of the lower half of the modes. The modes have Bose–Einstein statistics, and the structure is frozen at every temperature. Anharmonicity, the long free paths of sound waves, any electrons' heat and a film's interfaces are left out.", "known_error": "It usually reads low, and it failed its check on changes. For about 35 chalcogenide glasses and films at room temperature, it gave a median of about 0.75 of the measured value, and 0.6 to 1.15 for eight in ten. Most bulk selenides read about 0.7, as did Ge₂Sb₂Te₅, the best-measured film, while one laboratory's films and two Te-rich glasses mostly read high. It followed the changes among bulk Ge–Ga–Se glasses, but among like tellurides it did worse than assuming none. Other temperatures are unchecked, and many such glasses soften or crystallise below 600 K.", "cautions": ["Some of these results are doubtful; see the notes after them."], "at_300_k_w_per_m_k": 0.15, "along_x_y_and_z_at_300_k_w_per_m_k": [0.149, 0.154, 0.147], "by_temperature_w_per_m_k": {"100 K": 0.141, "150 K": 0.146, "200 K": 0.148, "250 K": 0.149, "300 K": 0.15, "400 K": 0.151, "500 K": 0.151, "600 K": 0.151}, "notes_on_the_results": {"cautions": ["In this cell, some interpolated modes away from Γ are imaginary, and are left out."]}}, "run_times": ["r²SCAN+rVV10 relaxation, perturbation theory and Allen–Feldman sums in our DFT code (103 atoms): 3,537 s on 16 vCPUs (AMD EPYC)."]}